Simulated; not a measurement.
{"formula": "OsBr4", "space_group": "Pbca", "property": "surface energy and band edges", "of": {"face": "(0 1 1)", "termination": "Br, with Br at 1.19 Å, OsBr3 at 2.25 Å and OsBr3 at 3.38 Å beneath it as cut"}, "method": {"name": "r²SCAN+rVV10 on a slab, with HSE06 for the band edges that are marked so", "program": "dft", "known_error": "Magnets with a gap are untested, and on ten faces of other crystals ionisation energies were on average 0.8 eV too low in r²SCAN and 0.4 eV off in HSE06, and up to 1.7 and 1.1 too low."}, "notes": ["The slab was started in the crystal's magnetic order, and no other was tried at the face.", "Layers, chains or molecules can stay where the learned potential left them, with forces under the limit, so the outer atoms' moves are unsure.", "The moments are sizes, for each element's outermost atoms, however deep those lie. Each is within a sphere whose radius is about 0.4 of its atom's shortest bond, so a change in that bond at the face changes the value by that alone.", "The cut isn't flat, but goes round some atoms.", "The cut breaks no bond between nearest neighbours.", "The slab's atoms weren't shaken in DFT, so any distortion that orders the orbitals at the face may have been missed. In our tests with a U on six faces whose ions have a choice of orbitals, shaking lowered two surface energies, by 12 and 23%.", "The slab is bare and stoichiometric. A learned potential (PET-OMat) chose its cut and starting positions, from which r²SCAN+rVV10 relaxed it, with its middle held. A reconstruction may have been missed.", "The remaining notes are on the crystal's structure and ground state.", "A real form can lie above another if it is made at high pressure or temperature. DFT can also misrank two forms, as r²SCAN puts rutile above anatase, and hcp Co above bcc.", "The ground state's band edges weren't searched for again with spin–orbit coupling, so its gap with that may be too wide. The ground state's two gaps alone don't show whether spin–orbit coupling has inverted the bands.", "Without a U, the gap in r²SCAN+rVV10 of a compound with moments on an open d shell can be several times too narrow.", "The magnetic orders were compared without spin–orbit coupling, which is strong on Os, and can change which is lowest.", "r²SCAN+rVV10 can choose the wrong magnetic order, or give one to a crystal that really has none."], "caution": "Some of these results are doubtful; see the notes after them.", "structure": {"cell": {"a": 6.308, "b": 12.013, "c": 14.589}, "sites": [["Os", "8c", 0.0887, 0.1318, 0.1819], ["Br", "8c", 0.0583, 0.7539, 0.4294], ["Br", "8c", 0.0749, 0.7447, 0.1889], ["Br", "8c", 0.2364, 0.5146, 0.3096], ["Br", "8c", 0.2457, 0.0075, 0.0693]], "relaxed_in": "r²SCAN+rVV10", "starting_structure": "a calculated one from the Materials Project", "slab": {"atoms": 120, "thickness_A": 27.8, "surface_cell": {"a": 6.31, "b": 18.9, "gamma": 90.0}}}, "values": {"surface_energy_J_per_m2": 0.17, "ionisation_energy_eV": 6.14, "electron_affinity_eV": 5.96, "ionisation_energy_hse06_eV": 6.7, "electron_affinity_hse06_eV": 5.74, "gap_at_face_eV": 0.18, "tensile_surface_stress_averaged_over_directions_N_per_m": 0.0, "outer_atoms_move_out_from_slab_middle_A": {"Br": 0.04}, "moment_within_spheres_of_topmost_atoms_μB": {"Os": 1.1}, "their_moment_within_spheres_in_the_crystal_μB": {"Os": 1.07}}, "ground_state": {"method": "r²SCAN+rVV10", "program": "dft", "energy_above_hull_meV_per_atom": 32, "magnetic_order": "antiferromagnetic"}, "notes_on_the_results": {"notes": ["The values leave out spin–orbit coupling, which takes the crystal's gap from 0.18 to 0.17 eV, and can move both band edges. If it inverts the bands, the real face may have states that cross the gap.", "Another cut of this face gives 0.17 J/m².", "The remaining notes are on the crystal's structure and ground state.", "The crystal lies 32 meV per atom above another structure of this formula, one built by analogy with a form of OsCl₄, in space group Cmmm.", "By the formula's charges, its Os has four 5d electrons, and in an octahedron spin–orbit coupling usually leaves such an ion with no moment (J = 0). So the real crystal may well have no moments on Os, and no order of them. In our tests K₂OsBr₆ and Ba₂YIrO₆ kept their moments even with the coupling, though both are really non-magnetic (Warzanowski et al., doi:10.1103/PhysRevB.108.125120, 2023; and Hammerath et al., arXiv:1707.06027, 2017)."]}, "run_times": {"this_property": ["The learned potential PET-OMat, first guess at the structure, which DFT may not use (40 atoms): 11 s on 4 vCPUs (Intel Xeon).", "The learned potential PET-OMat, screening and relaxations of candidate slabs, 5 runs: from 58 s (at most 96 atoms, 1 face) to 9.7 min (at most 200 atoms, 5 faces) on 16 vCPUs, summing to 21 min.", "r²SCAN+rVV10 relaxation in a fixed cell, 10 runs (spin-polarised, cell with vacuum): from 55 s (40 atoms, 8 k-points, 5 steps) to 10 min (80 atoms, 8 k-points, 8 steps) on 16 vCPUs, summing to 37 min.", "r²SCAN+rVV10 relaxation in a fixed cell (120 atoms, 8 k-points, spin-polarised, cell with vacuum, 4 steps): 4.3 min on 32 vCPUs (AMD EPYC).", "r²SCAN+rVV10 single point, 19 runs (spin-polarised): from 21 s (40 atoms, 6 k-points, cell with vacuum) to 20 min (120 atoms, 10 k-points, cell with vacuum) on 16 vCPUs, summing to 64 min.", "r²SCAN+rVV10 single point with band energies, 7 runs (spin-polarised): from 14 s (40 atoms, 8 k-points, bands at 1 k-point) to 15 min (120 atoms, 10 k-points, bands at 11 k-points, cell with vacuum) on 16 vCPUs, summing to 41 min.", "HSE06 single point with band energies, 5 runs (40 atoms, 6 k-points, spin-polarised): from 62 s (bands at 1 k-point) to 2.7 min (bands at 8 k-points) on 32 vCPUs, summing to 9.1 min.", "PBEsol+U single point, 2 runs (40 atoms, 4 k-points, spin-polarised): 18 to 40 s each on 4 vCPUs (AMD EPYC).", "PBEsol+U search for the lowest filling of the orbitals (40 atoms, 4 k-points, spin-polarised, light settings): 7.1 min on 4 vCPUs (AMD EPYC).", "HSE06 single point, 5 runs (spin-polarised, cell with vacuum): from 5.3 min (40 atoms, 6 k-points) to 25 min (40 atoms, 8 k-points) on 16 vCPUs, summing to 72 min.", "Together these used 70 vCPU-hours.", "These runs were for 5 cuts of its faces together."]}}